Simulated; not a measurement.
{"material": "Hf₂Ni on Si(001)", "family": "metallic compounds on silicon and germanium", "design": {"semiconductor": "Si", "face": "(001)", "contact": "Hf2Ni"}, "name": "Hf₂Ni on Si(001)", "semiconductor": "Si", "semiconductor_face": "(001)", "contact": "Hf2Ni", "contact_structure": "relaxed from COD 1524523", "contact_space_group": "I4/mcm", "spin": "none, so any magnetic order is left out", "terminating_element": null, "segregated_element": null, "method": "Periodic cells of alternating semiconductor and contact, each with two interfaces and its own orientation of the contact, which takes the strain. The learned potential PET-MAD chose each cell's endings and arrangement. Our DFT code then relaxed all but the semiconductor's middle in r²SCAN (PAW, 480 eV). A barrier joins r²SCAN's Fermi level to the bulk's HSE06 band edges through the electrostatic potential in that middle, with spin–orbit coupling in the valence edge. It and the interface energy are means of the cell's two interfaces. The interface energy is against the bulk semiconductor and the strained contact, whose strain energy is the learned potential's, at the chemical potentials given, and against the pure element for any added atoms. A relaxation has settled once its forces are under 0.12 eV/Å and the next step promises under 0.03 eV, or once they are under 0.35 eV/Å and two steps have gained under 0.03 eV.", "check_against_measurements": {"summary": "This method failed its comparison with measurements on such contacts. Against published barriers of 12 compound contacts on Si and Ge, half of them sputtered nitrides and most with one reading, it was 0.30 eV off (root mean square). The difference between two contacts was 0.36 eV off, which is worse than the 0.26 eV of predicting none, and had the right sign in only 7 of 18 pairs that differ by 0.2 eV or more. Three of the nitrides, including the worst miss, had an amorphous layer at the interface, which the calculation lacks, but it fails without them too. SiGe and interface energies are unchecked. So these values are this method's, and aren't known to be a real contact's.", "properties": {}}, "notes": ["every interface is clean and at 0 K; the search lets the outer 3 to 4 Å of each crystal mix, which for a reactive metal can take up most or all of the contact, as that may be only 11 Å thick", "the search is short and can miss the lowest arrangement, and the barriers have no image lowering or band bending", "the k-mesh is shifted to leave out the zone's centre, so states at a band's very edge aren't sampled; a negative barrier means that the Fermi level lies in the band, and its size is rough", "VASP supplied the band edges' small steps from the k-mesh to the true extrema, and the spin–orbit shift"], "caution": "Some of these results are doubtful; see the notes after them.", "electron_barrier_eV": 0.35, "hole_barrier_eV": 0.77, "hse06_band_gap_eV": 1.12, "interface_energy_J_per_m2": -0.22, "values_are": "means over the cells", "cells_without_a_result": 0, "barrier_standard_error_eV": 0.08, "barrier_standard_error_is": "from the 0.14 eV by which such a contact's cells usually scatter", "chemical_potentials_against_the_elements_eV": {"Si": 0.0, "Hf": -0.24, "Ni": -0.48}, "cells": [{"contact_face": "(110)", "contact_strains_percent": [4.4, 0.1], "area_angstrom2": 74.0, "formula": "Hf36Ni18Si89", "electron_barrier_eV": 0.25, "hole_barrier_eV": 0.87, "interface_energy_J_per_m2": -0.33, "rough_electron_barriers_at_the_semiconductors_upper_and_lower_faces_from_the_field_in_its_middle_eV": [0.15, 0.35], "k_mesh": [6, 2, 1], "largest_force_eV_per_angstrom": 0.111, "relaxation_settled": true, "thickest_mixed_layer_angstrom": 4.6, "contact_atoms": 54, "contact_atoms_over_3.6_angstrom_from_the_semiconductors": 19, "structure_from_the_learned_potential": {"lattice_angstrom": [[3.846, 3.846, 0.0], [-11.539, 7.693, 0.0], [3.215, -4.066, 35.956]], "species": ["Hf", "Hf", "Hf", "Ni", "Ni", "Ni", "Ni", "Ni", "Si", "Hf", "Hf", "Hf", "Si", "Hf", "Hf", "Hf", "Hf", "Ni", "Hf", "Si", "Si", "Si", "Si", "Si", "Hf", "Si", "Si", "Si", "Hf", "Si", "Si", "Si", "Si", "Si", "Si", "Si", "Si", "Si", "Si", "Si", "Si", "Si", "Si", "Si", "Si", "Si", "Si", "Si", "Si", "Si", "Si", "Si", "Si", "Si", "Si", "Si", "Si", "Si", "Si", "Si", "Si", "Si", "Si", "Si", "Si", "Si", "Si", "Si", "Si", "Si", "Si", "Si", "Si", "Si", "Si", "Si", "Si", "Si", "Si", "Si", "Si", "Si", "Si", "Si", "Si", "Si", "Si", "Si", "Si", "Si", "Si", "Si", "Si", "Si", "Si", "Si", "Si", "Si", "Si", "Hf", "Hf", "Si", "Si", "Si", "Si", "Ni", "Si", "Ni", "Si", "Ni", "Ni", "Si", "Ni", "Ni", "Si", "Si", "Hf", "Hf", "Hf", "Hf", "Hf", "Hf", "Hf", "Hf", "Hf", "Hf", "Hf", "Hf", "Ni", "Ni", "Ni", "Ni", "Ni", "Ni", "Hf", "Hf", "Hf", "Hf", "Hf", "Hf", "Hf", "Hf", "Hf"], "cartesian_positions_angstrom": [[-0.905, 1.475, -15.686], [-7.563, 7.698, -15.646], [-2.343, 6.546, -15.613], [-5.534, 9.446, -14.99], [-4.36, 4.498, -14.925], [-5.035, 7.07, -14.905], [0.377, 5.754, -14.825], [-9.927, 8.735, -14.637], [1.024, 3.409, -14.465], [-7.762, 10.553, -14.4], [-1.772, 3.958, -14.318], [-6.985, 5.158, -13.802], [-8.936, 7.071, -13.284], [-3.895, 5.968, -12.921], [-0.71, 6.654, -12.71], [-6.374, 8.249, -12.632], [-1.411, 1.354, -12.552], [0.069, 3.894, -12.208], [-9.604, 9.541, -12.052], [-7.192, 11.002, -11.782], [-2.232, 4.136, -11.755], [-4.102, 8.079, -11.305], [-5.934, 5.773, -11.22], [-2.516, 6.505, -10.687], [-8.438, 6.696, -10.655], [0.122, 5.196, -10.348], [0.046, 2.632, -10.287], [-7.415, 9.254, -10.163], [-4.062, 4.077, -9.812], [-1.831, 1.938, -9.034], [-9.529, 9.633, -9.031], [-6.224, 5.794, -8.872], [-1.763, 5.698, -8.69], [-5.7, 9.517, -8.566], [2.003, 3.864, -7.601], [-9.621, 7.756, -7.509], [-1.968, 3.74, -7.47], [-5.806, 3.864, -7.478], [-5.776, 7.569, -7.396], [3.849, 3.864, -6.138], [-3.858, 7.668, -6.089], [-7.717, 7.7, -6.103], [0.048, 3.837, -6.183], [-3.879, 3.86, -6.102], [0.0, 1.923, -4.76], [-7.693, 5.77, -4.76], [-7.693, 9.616, -4.76], [0.0, 5.77, -4.76], [-3.846, 5.77, -4.76], [-5.77, 9.616, -3.4], [-1.923, 5.77, -3.4], [-5.77, 5.77, -3.4], [1.923, 1.923, -3.4], [-1.923, 1.923, -3.4], [-9.616, 7.693, -2.04], [-1.923, 7.693, -2.04], [-5.77, 7.693, -2.04], [1.923, 3.846, -2.04], [-1.923, 3.846, -2.04], [-3.846, 7.693, -0.68], [0.0, 3.846, -0.68], [-3.846, 3.846, -0.68], [-7.693, 7.693, -0.68], [3.846, 3.846, -0.68], [-7.693, 5.77, 0.68], [0.0, 5.77, 0.68], [-3.846, 5.77, 0.68], [-7.693, 9.616, 0.68], [0.0, 1.923, 0.68], [-1.923, 5.77, 2.04], [1.923, 1.923, 2.04], [-1.923, 1.923, 2.04], [-5.77, 5.77, 2.04], [-5.77, 9.616, 2.04], [-1.923, 7.693, 3.4], [1.923, 3.846, 3.4], [-1.923, 3.846, 3.4], [-5.77, 7.693, 3.4], [-9.616, 7.693, 3.4], [0.0, 3.846, 4.76], [-7.693, 7.693, 4.76], [3.846, 3.846, 4.76], [-3.846, 3.846, 4.76], [-3.846, 7.693, 4.76], [0.049, 5.766, 6.091], [-7.71, 9.608, 6.14], [-0.031, 1.918, 6.11], [-3.842, 5.779, 6.144], [-7.704, 5.774, 6.104], [-1.856, 5.802, 7.431], [1.862, 1.91, 7.447], [-5.799, 5.865, 7.477], [-5.757, 9.518, 7.503], [-1.924, 1.913, 7.535], [-9.706, 7.65, 8.786], [-5.633, 3.9, 8.794], [-1.808, 3.906, 8.888], [1.85, 3.754, 8.933], [-5.759, 7.691, 9.082], [-7.69, 5.719, 9.717], [0.099, 5.888, 9.82], [-3.706, 4.698, 10.181], [-7.813, 10.9, 10.234], [-7.917, 8.326, 10.228], [-3.557, 7.016, 10.251], [1.09, 1.26, 10.51], [-0.053, 3.319, 10.459], [-2.366, 5.778, 11.876], [-5.468, 8.865, 12.033], [-7.397, 6.97, 12.042], [-8.01, 9.528, 12.091], [-4.538, 3.536, 12.056], [-3.089, 8.315, 12.05], [2.863, 4.332, 12.132], [-1.837, 2.734, 12.095], [1.289, 2.527, 12.313], [-9.938, 7.564, 12.827], [0.018, 4.838, 12.784], [-4.918, 6.195, 12.806], [-2.826, 4.123, 14.339], [-6.91, 8.451, 14.401], [-7.83, 5.515, 14.386], [-0.5, 2.045, 14.449], [-1.962, 7.088, 14.411], [2.496, 2.933, 14.576], [0.215, 4.978, 15.83], [-9.94, 7.601, 15.885], [-4.869, 6.273, 15.824], [-1.696, 3.055, 16.595], [-8.02, 9.48, 16.663], [-2.938, 8.228, 16.598], [-2.333, 5.6, 16.586], [2.854, 4.405, 16.657], [-7.384, 6.954, 16.629], [-4.254, 3.691, 17.314], [0.926, 2.458, 17.378], [-5.452, 8.869, 17.34], [-1.211, 4.521, 18.783], [-7.592, 10.948, 18.846], [-6.266, 5.884, 18.866], [-2.153, 1.574, 18.852], [-8.522, 7.976, 18.875], [-3.344, 6.74, 18.727]]}, "structure_relaxed_in_r2scan": {"lattice_angstrom": [[3.846, 3.846, 0.0], [-11.539, 7.693, 0.0], [3.2, -4.112, 35.93]], "species": ["Hf", "Hf", "Hf", "Ni", "Ni", "Ni", "Ni", "Ni", "Si", "Hf", "Hf", "Hf", "Si", "Hf", "Hf", "Hf", "Hf", "Ni", "Hf", "Si", "Si", "Si", "Si", "Si", "Hf", "Si", "Si", "Si", "Hf", "Si", "Si", "Si", "Si", "Si", "Si", "Si", "Si", "Si", "Si", "Si", "Si", "Si", "Si", "Si", "Si", "Si", "Si", "Si", "Si", "Si", "Si", "Si", "Si", "Si", "Si", "Si", "Si", "Si", "Si", "Si", "Si", "Si", "Si", "Si", "Si", "Si", "Si", "Si", "Si", "Si", "Si", "Si", "Si", "Si", "Si", "Si", "Si", "Si", "Si", "Si", "Si", "Si", "Si", "Si", "Si", "Si", "Si", "Si", "Si", "Si", "Si", "Si", "Si", "Si", "Si", "Si", "Si", "Si", "Si", "Hf", "Hf", "Si", "Si", "Si", "Si", "Ni", "Si", "Ni", "Si", "Ni", "Ni", "Si", "Ni", "Ni", "Si", "Si", "Hf", "Hf", "Hf", "Hf", "Hf", "Hf", "Hf", "Hf", "Hf", "Hf", "Hf", "Hf", "Ni", "Ni", "Ni", "Ni", "Ni", "Ni", "Hf", "Hf", "Hf", "Hf", "Hf", "Hf", "Hf", "Hf", "Hf"], "cartesian_positions_angstrom": [[-0.883, 1.476, -15.678], [-7.591, 7.716, -15.63], [-2.326, 6.506, -15.655], [-5.508, 9.393, -14.97], [-4.415, 4.457, -14.94], [-5.045, 7.037, -14.918], [0.388, 5.735, -14.838], [-9.994, 8.774, -14.568], [1.051, 3.43, -14.397], [-7.732, 10.544, -14.391], [-1.792, 3.928, -14.342], [-6.997, 5.148, -13.795], [-8.945, 7.061, -13.281], [-3.905, 5.944, -12.947], [-0.668, 6.597, -12.734], [-6.421, 8.23, -12.625], [-1.346, 1.363, -12.545], [0.081, 3.924, -12.231], [-9.553, 9.523, -12.03], [-7.16, 11.006, -11.766], [-2.202, 4.137, -11.747], [-4.159, 8.034, -11.279], [-5.901, 5.797, -11.175], [-2.481, 6.545, -10.735], [-8.436, 6.683, -10.635], [0.129, 5.18, -10.349], [0.06, 2.688, -10.286], [-7.377, 9.227, -10.177], [-4.036, 4.007, -9.828], [-1.809, 1.932, -9.043], [-9.506, 9.62, -9.052], [-6.316, 5.808, -8.858], [-1.86, 5.743, -8.694], [-5.675, 9.515, -8.551], [2.006, 3.853, -7.608], [-9.626, 7.76, -7.505], [-1.952, 3.758, -7.486], [-5.835, 3.896, -7.47], [-5.766, 7.562, -7.395], [3.843, 3.862, -6.131], [-3.857, 7.672, -6.071], [-7.716, 7.701, -6.102], [0.054, 3.833, -6.185], [-3.877, 3.867, -6.124], [0.0, 1.923, -4.76], [-7.693, 5.77, -4.76], [-7.693, 9.616, -4.76], [0.0, 5.77, -4.76], [-3.846, 5.77, -4.76], [-5.77, 9.616, -3.4], [-1.923, 5.77, -3.4], [-5.77, 5.77, -3.4], [1.923, 1.923, -3.4], [-1.923, 1.923, -3.4], [-9.616, 7.693, -2.04], [-1.923, 7.693, -2.04], [-5.77, 7.693, -2.04], [1.923, 3.846, -2.04], [-1.923, 3.846, -2.04], [-3.846, 7.693, -0.68], [0.0, 3.846, -0.68], [-3.846, 3.846, -0.68], [-7.693, 7.693, -0.68], [3.846, 3.846, -0.68], [-7.693, 5.77, 0.68], [0.0, 5.77, 0.68], [-3.846, 5.77, 0.68], [-7.693, 9.616, 0.68], [0.0, 1.923, 0.68], [-1.923, 5.77, 2.04], [1.923, 1.923, 2.04], [-1.923, 1.923, 2.04], [-5.77, 5.77, 2.04], [-5.77, 9.616, 2.04], [-1.923, 7.693, 3.4], [1.923, 3.846, 3.4], [-1.923, 3.846, 3.4], [-5.77, 7.693, 3.4], [-9.616, 7.693, 3.4], [0.0, 3.846, 4.76], [-7.693, 7.693, 4.76], [3.846, 3.846, 4.76], [-3.846, 3.846, 4.76], [-3.846, 7.693, 4.76], [0.043, 5.767, 6.101], [-7.727, 9.608, 6.122], [-0.043, 1.923, 6.104], [-3.856, 5.782, 6.128], [-7.715, 5.775, 6.139], [-1.878, 5.785, 7.417], [1.854, 1.917, 7.433], [-5.78, 5.898, 7.5], [-5.809, 9.509, 7.512], [-1.923, 1.92, 7.548], [-9.752, 7.663, 8.754], [-5.642, 3.896, 8.764], [-1.844, 3.916, 8.917], [1.828, 3.735, 8.938], [-5.794, 7.701, 9.163], [-7.771, 5.721, 9.764], [0.054, 5.896, 9.828], [-3.756, 4.71, 10.174], [-7.83, 10.906, 10.224], [-7.995, 8.356, 10.198], [-3.501, 7.016, 10.25], [1.047, 1.248, 10.494], [-0.073, 3.324, 10.434], [-2.375, 5.819, 11.875], [-5.459, 8.874, 12.044], [-7.342, 7.024, 12.006], [-7.981, 9.527, 12.082], [-4.504, 3.527, 12.075], [-3.086, 8.337, 12.045], [2.886, 4.306, 12.144], [-1.782, 2.706, 12.102], [1.278, 2.501, 12.294], [-9.907, 7.563, 12.83], [0.053, 4.833, 12.788], [-4.919, 6.194, 12.83], [-2.804, 4.125, 14.314], [-6.849, 8.46, 14.409], [-7.778, 5.534, 14.394], [-0.482, 2.026, 14.462], [-1.939, 7.091, 14.419], [2.497, 2.92, 14.554], [0.237, 4.973, 15.819], [-9.891, 7.6, 15.878], [-4.853, 6.269, 15.824], [-1.688, 3.053, 16.568], [-7.995, 9.472, 16.647], [-2.91, 8.221, 16.589], [-2.326, 5.578, 16.582], [2.875, 4.386, 16.637], [-7.354, 6.944, 16.649], [-4.232, 3.681, 17.313], [0.922, 2.439, 17.344], [-5.427, 8.86, 17.311], [-1.175, 4.495, 18.766], [-7.578, 10.962, 18.804], [-6.248, 5.865, 18.866], [-2.11, 1.56, 18.8], [-8.536, 7.994, 18.856], [-3.343, 6.71, 18.724]]}}, {"contact_face": "(110)", "contact_strains_percent": [3.9, 0.6], "area_angstrom2": 74.0, "formula": "Hf38Ni24Si84", "electron_barrier_eV": 0.39, "hole_barrier_eV": 0.73, "interface_energy_J_per_m2": -0.21, "rough_electron_barriers_at_the_semiconductors_upper_and_lower_faces_from_the_field_in_its_middle_eV": [0.56, 0.22], "depth_of_the_deepest_atom_whose_bonding_differs_from_the_bulks_angstrom": 4.1, "k_mesh": [6, 2, 1], "largest_force_eV_per_angstrom": 0.104, "relaxation_settled": true, "thickest_mixed_layer_angstrom": 2.2, "contact_atoms": 62, "contact_atoms_over_3.6_angstrom_from_the_semiconductors": 30, "structure_from_the_learned_potential": {"lattice_angstrom": [[3.846, 3.846, 0.0], [-11.539, 7.693, 0.0], [-4.041, 5.267, 36.271]], "species": ["Hf", "Hf", "Hf", "Hf", "Hf", "Hf", "Hf", "Hf", "Hf", "Ni", "Si", "Ni", "Si", "Ni", "Si", "Si", "Ni", "Ni", "Si", "Si", "Si", "Si", "Si", "Hf", "Si", "Si", "Si", "Si", "Si", "Si", "Si", "Si", "Si", "Si", "Si", "Si", "Si", "Si", "Si", "Si", "Si", "Si", "Si", "Si", "Si", "Si", "Si", "Si", "Si", "Si", "Si", "Si", "Si", "Si", "Si", "Si", "Si", "Si", "Si", "Si", "Si", "Si", "Si", "Si", "Si", "Si", "Si", "Si", "Si", "Si", "Si", "Si", "Si", "Si", "Si", "Si", "Si", "Si", "Si", "Si", "Si", "Si", "Si", "Si", "Si", "Si", "Si", "Si", "Si", "Hf", "Si", "Si", "Si", "Ni", "Si", "Si", "Ni", "Si", "Ni", "Ni", "Si", "Ni", "Ni", "Si", "Si", "Ni", "Si", "Hf", "Hf", "Hf", "Hf", "Hf", "Hf", "Hf", "Hf", "Hf", "Hf", "Hf", "Hf", "Ni", "Ni", "Ni", "Ni", "Ni", "Ni", "Hf", "Hf", "Hf", "Hf", "Hf", "Hf", "Hf", "Hf", "Hf", "Hf", "Hf", "Hf", "Ni", "Ni", "Ni", "Ni", "Ni", "Ni", "Hf", "Hf", "Hf"], "cartesian_positions_angstrom": [[-7.432, 8.189, -12.78], [-4.453, 9.115, -12.882], [-2.044, 7.116, -12.868], [-0.931, 1.792, -12.67], [-2.903, 4.118, -12.807], [2.02, 2.72, -12.575], [-5.316, 6.081, -11.389], [0.078, 5.078, -11.225], [-10.321, 7.519, -11.008], [-2.586, 5.813, -10.64], [-3.492, 7.979, -10.603], [-7.818, 6.608, -10.523], [-8.086, 9.19, -10.391], [-5.874, 8.52, -10.343], [0.16, 2.431, -10.318], [-4.253, 3.821, -10.451], [2.276, 3.828, -10.047], [-1.897, 3.506, -10.007], [-2.582, 1.736, -8.818], [-1.2, 5.623, -8.856], [1.812, 1.839, -8.776], [-6.48, 5.874, -8.862], [-8.997, 6.001, -8.668], [-3.882, 5.737, -8.395], [-1.94, 7.685, -7.615], [-5.724, 7.823, -7.572], [-1.956, 3.696, -7.56], [1.948, 3.792, -7.494], [-9.622, 7.746, -7.322], [3.815, 3.843, -6.077], [-3.817, 7.674, -6.132], [-7.618, 7.734, -6.118], [-0.025, 3.807, -6.164], [-3.887, 3.862, -6.147], [0.0, 1.923, -4.76], [-7.693, 5.77, -4.76], [-7.693, 9.616, -4.76], [0.0, 5.77, -4.76], [-3.846, 5.77, -4.76], [-5.77, 9.616, -3.4], [-1.923, 5.77, -3.4], [-5.77, 5.77, -3.4], [1.923, 1.923, -3.4], [-1.923, 1.923, -3.4], [-9.616, 7.693, -2.04], [-1.923, 7.693, -2.04], [-5.77, 7.693, -2.04], [1.923, 3.846, -2.04], [-1.923, 3.846, -2.04], [-3.846, 7.693, -0.68], [0.0, 3.846, -0.68], [-3.846, 3.846, -0.68], [-7.693, 7.693, -0.68], [3.846, 3.846, -0.68], [-7.693, 5.77, 0.68], [0.0, 5.77, 0.68], [-3.846, 5.77, 0.68], [-7.693, 9.616, 0.68], [0.0, 1.923, 0.68], [-1.923, 5.77, 2.04], [1.923, 1.923, 2.04], [-1.923, 1.923, 2.04], [-5.77, 5.77, 2.04], [-5.77, 9.616, 2.04], [-1.923, 7.693, 3.4], [1.923, 3.846, 3.4], [-1.923, 3.846, 3.4], [-5.77, 7.693, 3.4], [-9.616, 7.693, 3.4], [0.0, 3.846, 4.76], [-7.693, 7.693, 4.76], [3.846, 3.846, 4.76], [-3.846, 3.846, 4.76], [-3.846, 7.693, 4.76], [-0.026, 5.767, 6.123], [-7.708, 9.602, 6.111], [0.023, 1.921, 6.104], [-3.818, 5.8, 6.126], [-7.732, 5.751, 6.165], [-5.748, 5.878, 7.458], [-1.922, 1.812, 7.413], [-9.613, 9.547, 7.485], [-1.908, 5.768, 7.546], [-5.842, 9.583, 7.546], [-5.25, 4.04, 8.795], [1.974, 3.764, 8.816], [-1.75, 3.612, 8.862], [-9.796, 7.655, 8.879], [-6.022, 7.698, 8.989], [-1.861, 5.826, 10.304], [0.129, 3.5, 10.341], [-8.022, 7.328, 10.318], [-0.075, 0.21, 10.351], [-2.257, 1.488, 10.52], [-4.47, 6.541, 10.535], [-6.515, 4.943, 10.614], [-4.867, 8.96, 10.603], [-3.408, 3.566, 10.622], [0.277, 1.838, 11.954], [-6.831, 10.459, 12.052], [-8.76, 8.847, 12.086], [-3.42, 7.516, 12.34], [-0.31, 4.56, 12.321], [-5.98, 8.109, 12.373], [-1.914, 2.602, 12.42], [-5.469, 5.751, 12.483], [-1.104, 7.028, 12.535], [2.241, 3.703, 12.854], [-8.056, 6.288, 13.002], [-2.929, 5.008, 13.166], [-10.186, 8.382, 14.413], [-7.228, 9.299, 14.517], [0.265, 5.952, 14.693], [-0.574, 3.0, 14.645], [-4.962, 7.218, 14.759], [-5.837, 4.262, 14.823], [-8.033, 6.359, 16.089], [-2.82, 5.06, 16.208], [2.323, 3.732, 15.948], [-6.709, 10.795, 16.748], [-5.416, 5.719, 16.943], [-0.228, 4.413, 16.842], [-8.632, 8.872, 16.758], [-3.498, 7.627, 16.943], [-2.146, 2.483, 16.855], [0.402, 1.801, 17.462], [-6.096, 8.271, 17.587], [-0.884, 6.974, 17.664], [-9.028, 7.388, 19.051], [-3.902, 6.104, 19.157], [1.241, 4.801, 19.016], [-8.15, 10.375, 18.995], [-6.892, 5.255, 19.119], [-1.76, 3.967, 19.093], [-5.974, 8.252, 20.59], [-0.968, 6.95, 20.661], [0.376, 1.817, 20.463], [-8.531, 8.902, 21.217], [-3.477, 7.583, 21.392], [-2.247, 2.448, 21.251], [-6.625, 10.826, 21.252], [-5.392, 5.653, 21.378], [-0.309, 4.368, 21.259], [2.295, 3.742, 21.901], [-7.872, 6.327, 22.083], [-2.891, 5.021, 22.18]]}, "structure_relaxed_in_r2scan": {"lattice_angstrom": [[3.846, 3.846, 0.0], [-11.539, 7.693, 0.0], [-4.001, 5.242, 36.254]], "species": ["Hf", "Hf", "Hf", "Hf", "Hf", "Hf", "Hf", "Hf", "Hf", "Ni", "Si", "Ni", "Si", "Ni", "Si", "Si", "Ni", "Ni", "Si", "Si", "Si", "Si", "Si", "Hf", "Si", "Si", "Si", "Si", "Si", "Si", "Si", "Si", "Si", "Si", "Si", "Si", "Si", "Si", "Si", "Si", "Si", "Si", "Si", "Si", "Si", "Si", "Si", "Si", "Si", "Si", "Si", "Si", "Si", "Si", "Si", "Si", "Si", "Si", "Si", "Si", "Si", "Si", "Si", "Si", "Si", "Si", "Si", "Si", "Si", "Si", "Si", "Si", "Si", "Si", "Si", "Si", "Si", "Si", "Si", "Si", "Si", "Si", "Si", "Si", "Si", "Si", "Si", "Si", "Si", "Hf", "Si", "Si", "Si", "Ni", "Si", "Si", "Ni", "Si", "Ni", "Ni", "Si", "Ni", "Ni", "Si", "Si", "Ni", "Si", "Hf", "Hf", "Hf", "Hf", "Hf", "Hf", "Hf", "Hf", "Hf", "Hf", "Hf", "Hf", "Ni", "Ni", "Ni", "Ni", "Ni", "Ni", "Hf", "Hf", "Hf", "Hf", "Hf", "Hf", "Hf", "Hf", "Hf", "Hf", "Hf", "Hf", "Ni", "Ni", "Ni", "Ni", "Ni", "Ni", "Hf", "Hf", "Hf"], "cartesian_positions_angstrom": [[-7.423, 8.243, -12.804], [-4.464, 9.17, -12.869], [-2.081, 7.176, -12.888], [-0.948, 1.821, -12.638], [-2.888, 4.183, -12.814], [2.005, 2.76, -12.563], [-5.303, 6.102, -11.43], [0.051, 5.041, -11.187], [-10.353, 7.508, -10.989], [-2.549, 5.846, -10.677], [-3.513, 7.993, -10.63], [-7.811, 6.654, -10.511], [-8.121, 9.195, -10.425], [-5.898, 8.553, -10.381], [0.122, 2.416, -10.291], [-4.3, 3.808, -10.502], [2.261, 3.842, -9.977], [-1.95, 3.528, -9.964], [-2.604, 1.744, -8.789], [-1.209, 5.618, -8.822], [1.798, 1.834, -8.774], [-6.472, 5.856, -8.878], [-9.007, 5.969, -8.684], [-3.89, 5.719, -8.483], [-1.913, 7.67, -7.629], [-5.715, 7.804, -7.558], [-1.977, 3.696, -7.535], [1.955, 3.798, -7.482], [-9.628, 7.723, -7.33], [3.818, 3.843, -6.067], [-3.808, 7.679, -6.138], [-7.613, 7.73, -6.115], [-0.029, 3.81, -6.16], [-3.894, 3.854, -6.127], [0.0, 1.923, -4.76], [-7.693, 5.77, -4.76], [-7.693, 9.616, -4.76], [0.0, 5.77, -4.76], [-3.846, 5.77, -4.76], [-5.77, 9.616, -3.4], [-1.923, 5.77, -3.4], [-5.77, 5.77, -3.4], [1.923, 1.923, -3.4], [-1.923, 1.923, -3.4], [-9.616, 7.693, -2.04], [-1.923, 7.693, -2.04], [-5.77, 7.693, -2.04], [1.923, 3.846, -2.04], [-1.923, 3.846, -2.04], [-3.846, 7.693, -0.68], [0.0, 3.846, -0.68], [-3.846, 3.846, -0.68], [-7.693, 7.693, -0.68], [3.846, 3.846, -0.68], [-7.693, 5.77, 0.68], [0.0, 5.77, 0.68], [-3.846, 5.77, 0.68], [-7.693, 9.616, 0.68], [0.0, 1.923, 0.68], [-1.923, 5.77, 2.04], [1.923, 1.923, 2.04], [-1.923, 1.923, 2.04], [-5.77, 5.77, 2.04], [-5.77, 9.616, 2.04], [-1.923, 7.693, 3.4], [1.923, 3.846, 3.4], [-1.923, 3.846, 3.4], [-5.77, 7.693, 3.4], [-9.616, 7.693, 3.4], [0.0, 3.846, 4.76], [-7.693, 7.693, 4.76], [3.846, 3.846, 4.76], [-3.846, 3.846, 4.76], [-3.846, 7.693, 4.76], [-0.037, 5.771, 6.118], [-7.705, 9.604, 6.1], [0.018, 1.927, 6.09], [-3.822, 5.801, 6.13], [-7.727, 5.755, 6.17], [-5.745, 5.91, 7.471], [-1.925, 1.82, 7.393], [-9.62, 9.573, 7.464], [-1.91, 5.806, 7.546], [-5.853, 9.596, 7.532], [-5.287, 4.056, 8.82], [1.966, 3.786, 8.798], [-1.754, 3.589, 8.876], [-9.832, 7.692, 8.831], [-6.034, 7.729, 9.002], [-1.86, 5.786, 10.302], [0.113, 3.468, 10.332], [-8.055, 7.288, 10.265], [-0.081, 0.22, 10.342], [-2.299, 1.442, 10.514], [-4.476, 6.549, 10.535], [-6.546, 4.956, 10.636], [-4.883, 8.956, 10.644], [-3.423, 3.542, 10.62], [0.323, 1.818, 11.933], [-6.805, 10.548, 12.072], [-8.648, 8.863, 12.07], [-3.421, 7.493, 12.347], [-0.309, 4.514, 12.321], [-5.948, 8.107, 12.424], [-1.889, 2.574, 12.408], [-5.466, 5.754, 12.486], [-1.105, 7.001, 12.55], [2.246, 3.707, 12.851], [-8.061, 6.287, 13.04], [-2.89, 4.981, 13.186], [-10.161, 8.377, 14.367], [-7.202, 9.317, 14.547], [0.275, 5.93, 14.69], [-0.581, 3.0, 14.666], [-4.957, 7.206, 14.785], [-5.838, 4.261, 14.824], [-8.025, 6.363, 16.097], [-2.814, 5.051, 16.215], [2.325, 3.723, 15.941], [-6.703, 10.794, 16.755], [-5.423, 5.712, 16.952], [-0.231, 4.411, 16.853], [-8.633, 8.881, 16.752], [-3.487, 7.626, 16.95], [-2.145, 2.465, 16.858], [0.398, 1.797, 17.462], [-6.079, 8.269, 17.598], [-0.896, 6.976, 17.671], [-9.038, 7.398, 19.065], [-3.906, 6.112, 19.163], [1.225, 4.8, 19.0], [-8.158, 10.371, 18.964], [-6.901, 5.258, 19.125], [-1.776, 3.959, 19.098], [-5.978, 8.238, 20.579], [-0.959, 6.959, 20.662], [0.38, 1.826, 20.453], [-8.512, 8.887, 21.204], [-3.472, 7.568, 21.402], [-2.237, 2.463, 21.234], [-6.627, 10.832, 21.248], [-5.388, 5.649, 21.372], [-0.309, 4.371, 21.234], [2.3, 3.75, 21.87], [-7.873, 6.294, 22.099], [-2.89, 5.01, 22.193]]}}, {"contact_face": "(100)", "contact_strains_percent": [4.3, -0.8], "area_angstrom2": 103.6, "formula": "Hf55Ni31Si120", "electron_barrier_eV": 0.39, "hole_barrier_eV": 0.72, "interface_energy_J_per_m2": -0.13, "rough_electron_barriers_at_the_semiconductors_upper_and_lower_faces_from_the_field_in_its_middle_eV": [0.28, 0.51], "depth_of_the_deepest_atom_whose_bonding_differs_from_the_bulks_angstrom": 4.1, "k_mesh": [4, 2, 1], "largest_force_eV_per_angstrom": 0.067, "relaxation_settled": true, "thickest_mixed_layer_angstrom": 2.8, "contact_atoms": 86, "contact_atoms_over_3.6_angstrom_from_the_semiconductors": 48, "structure_from_the_learned_potential": {"lattice_angstrom": [[3.846, 7.693, 0.0], [-11.539, 3.846, 0.0], [4.345, 0.699, 36.852]], "species": ["Hf", "Hf", "Hf", "Hf", "Hf", "Hf", "Hf", "Hf", "Hf", "Hf", "Hf", "Hf", "Ni", "Ni", "Ni", "Ni", "Ni", "Ni", "Hf", "Hf", "Hf", "Hf", "Hf", "Si", "Si", "Si", "Hf", "Si", "Si", "Si", "Ni", "Ni", "Si", "Si", "Si", "Si", "Si", "Si", "Si", "Si", "Si", "Si", "Si", "Si", "Si", "Si", "Si", "Si", "Si", "Si", "Si", "Si", "Si", "Si", "Si", "Si", "Si", "Si", "Si", "Si", "Si", "Si", "Si", "Si", "Si", "Si", "Si", "Si", "Si", "Si", "Si", "Si", "Si", "Si", "Si", "Si", "Si", "Si", "Si", "Si", "Si", "Si", "Si", "Si", "Si", "Si", "Si", "Si", "Si", "Si", "Si", "Si", "Si", "Si", "Si", "Si", "Si", "Si", "Si", "Si", "Si", "Si", "Si", "Si", "Si", "Si", "Si", "Si", "Si", "Si", "Si", "Si", "Si", "Si", "Si", "Si", "Si", "Si", "Si", "Si", "Si", "Si", "Si", "Si", "Si", "Si", "Si", "Si", "Si", "Si", "Si", "Hf", "Si", "Si", "Si", "Si", "Si", "Si", "Ni", "Si", "Ni", "Si", "Si", "Si", "Si", "Si", "Ni", "Si", "Si", "Si", "Ni", "Ni", "Hf", "Hf", "Hf", "Hf", "Hf", "Hf", "Hf", "Hf", "Hf", "Hf", "Hf", "Hf", "Ni", "Ni", "Ni", "Ni", "Ni", "Ni", "Hf", "Hf", "Hf", "Hf", "Hf", "Hf", "Hf", "Hf", "Hf", "Hf", "Hf", "Hf", "Ni", "Ni", "Ni", "Ni", "Ni", "Ni", "Hf", "Hf", "Hf", "Hf", "Hf", "Hf", "Hf", "Hf", "Hf", "Hf", "Hf", "Hf", "Ni", "Ni", "Ni", "Ni", "Ni", "Ni"], "cartesian_positions_angstrom": [[2.9, 6.447, -14.236], [-10.307, 5.352, -14.237], [-0.058, 7.876, -14.207], [-7.353, 3.924, -14.155], [-2.25, 5.212, -14.075], [-5.152, 6.619, -14.029], [0.583, 4.684, -13.265], [-8.0, 7.121, -13.239], [-1.628, 1.994, -13.212], [-2.816, 8.441, -13.2], [-4.59, 3.423, -13.208], [-5.786, 9.783, -13.208], [-11.364, 3.958, -12.102], [1.362, 7.094, -12.061], [-8.778, 4.687, -12.058], [-3.686, 5.924, -11.913], [-6.263, 5.35, -11.817], [-1.187, 6.461, -11.847], [-0.349, 9.002, -11.129], [0.883, 2.461, -11.106], [-8.304, 9.351, -11.07], [-7.026, 2.792, -10.979], [-5.51, 7.806, -10.724], [-1.433, 0.978, -10.702], [-5.897, 10.704, -10.684], [0.505, 5.262, -10.659], [-1.925, 3.873, -10.602], [-7.964, 6.547, -10.616], [-4.589, 4.228, -10.622], [-2.823, 7.695, -10.593], [1.077, 7.166, -9.537], [-8.495, 4.607, -9.559], [-1.213, 6.363, -9.28], [-6.267, 5.369, -9.205], [-3.061, 1.753, -8.788], [-5.524, 1.867, -8.74], [-0.587, 2.284, -8.82], [-6.683, 9.529, -8.707], [2.399, 5.657, -8.533], [-9.845, 5.961, -8.517], [-1.891, 4.107, -7.8], [-5.782, 7.499, -7.775], [-9.584, 3.757, -7.557], [1.859, 7.751, -7.425], [-5.785, 3.818, -7.478], [-1.885, 7.67, -7.402], [1.944, 3.902, -7.148], [0.024, 0.035, -6.148], [-0.12, 3.899, -6.122], [-7.701, 3.811, -6.113], [-7.554, 7.656, -6.105], [-0.01, 7.684, -6.024], [-3.778, 3.875, -6.214], [-3.911, 7.658, -6.208], [0.0, 1.923, -4.76], [0.0, 5.77, -4.76], [-7.693, 5.77, -4.76], [-7.693, 9.616, -4.76], [-3.846, 1.923, -4.76], [-3.846, 5.77, -4.76], [-3.846, 9.616, -4.76], [-5.77, 9.616, -3.4], [-9.616, 5.77, -3.4], [-5.77, 1.923, -3.4], [-5.77, 5.77, -3.4], [1.923, 5.77, -3.4], [-1.923, 1.923, -3.4], [-1.923, 5.77, -3.4], [-9.616, 3.846, -2.04], [-9.616, 7.693, -2.04], [-5.77, 3.846, -2.04], [-5.77, 7.693, -2.04], [1.923, 7.693, -2.04], [-1.923, 3.846, -2.04], [-1.923, 7.693, -2.04], [-3.846, 7.693, -0.68], [-7.693, 3.846, -0.68], [0.0, 7.693, -0.68], [-3.846, 3.846, -0.68], [-7.693, 7.693, -0.68], [0.0, 0.0, -0.68], [0.0, 3.846, -0.68], [-3.846, 9.616, 0.68], [-7.693, 5.77, 0.68], [-3.846, 1.923, 0.68], [-3.846, 5.77, 0.68], [-7.693, 9.616, 0.68], [0.0, 1.923, 0.68], [0.0, 5.77, 0.68], [-1.923, 5.77, 2.04], [-5.77, 1.923, 2.04], [1.923, 5.77, 2.04], [-1.923, 1.923, 2.04], [-5.77, 5.77, 2.04], [-5.77, 9.616, 2.04], [-9.616, 5.77, 2.04], [-1.923, 7.693, 3.4], [-5.77, 3.846, 3.4], [1.923, 7.693, 3.4], [-1.923, 3.846, 3.4], [-5.77, 7.693, 3.4], [-9.616, 3.846, 3.4], [-9.616, 7.693, 3.4], [0.0, 3.846, 4.76], [0.0, 7.693, 4.76], [-7.693, 7.693, 4.76], [0.0, 0.0, 4.76], [-3.846, 3.846, 4.76], [-3.846, 7.693, 4.76], [-7.693, 3.846, 4.76], [-0.052, 5.759, 6.146], [-3.834, 1.917, 6.049], [-7.735, 9.622, 6.11], [0.055, 1.924, 6.117], [-3.812, 5.771, 6.163], [-3.911, 9.63, 6.13], [-7.623, 5.758, 6.141], [-1.912, 1.894, 7.37], [-5.759, 1.94, 7.357], [1.886, 5.722, 7.458], [-5.863, 9.655, 7.515], [-9.543, 5.8, 7.512], [-1.945, 5.724, 7.603], [-5.694, 5.811, 7.574], [-1.926, 7.783, 8.774], [1.917, 7.685, 8.782], [-1.959, 3.688, 8.855], [-5.585, 3.704, 8.901], [-9.694, 3.874, 8.954], [-9.522, 7.727, 8.966], [-5.977, 7.881, 9.058], [-7.573, 5.622, 9.438], [-3.865, 8.397, 9.934], [0.002, 3.192, 9.999], [-0.001, 8.048, 10.11], [-7.624, 3.086, 10.241], [-0.04, 0.768, 10.25], [-3.693, 2.819, 10.277], [-7.794, 8.048, 10.482], [2.438, 6.028, 10.639], [-9.461, 4.07, 11.419], [-6.701, 9.641, 11.728], [-8.816, 6.397, 11.732], [-0.214, 4.592, 11.857], [-2.341, 1.176, 11.963], [-5.325, 2.9, 11.985], [0.636, 6.71, 11.942], [-3.527, 7.495, 11.992], [-7.073, 4.714, 12.045], [-4.432, 5.331, 12.192], [-2.004, 5.886, 12.254], [3.27, 7.423, 12.214], [0.196, 2.17, 12.938], [-6.253, 7.232, 12.945], [-4.009, 9.871, 12.968], [-2.792, 3.449, 13.195], [2.382, 4.818, 13.167], [-1.084, 8.322, 13.278], [-8.541, 5.428, 14.271], [-6.796, 10.398, 14.303], [-5.617, 4.016, 14.37], [-0.439, 5.242, 14.406], [1.78, 7.974, 14.445], [-3.474, 6.664, 14.488], [-5.137, 8.55, 15.252], [-7.672, 7.91, 15.233], [1.286, 3.408, 15.273], [-1.253, 2.762, 15.295], [-3.857, 2.11, 15.338], [-2.594, 9.166, 15.304], [0.484, 0.989, 16.333], [-6.002, 6.135, 16.364], [-0.842, 7.376, 16.411], [2.137, 5.799, 16.385], [-8.147, 3.304, 16.308], [-3.021, 4.513, 16.426], [-2.356, 1.39, 17.461], [-8.79, 6.536, 17.407], [-3.677, 7.8, 17.455], [-0.184, 4.135, 17.466], [-6.583, 9.281, 17.414], [-5.345, 2.837, 17.436], [-1.92, 5.967, 18.478], [3.203, 7.249, 18.444], [-7.06, 4.692, 18.43], [-4.499, 5.323, 18.479], [0.644, 6.611, 18.498], [-9.616, 4.049, 18.448], [-2.741, 3.519, 19.534], [2.365, 4.787, 19.52], [-4.04, 9.935, 19.483], [-1.089, 8.428, 19.545], [0.19, 1.999, 19.517], [-6.232, 7.153, 19.49], [-5.576, 3.945, 20.524], [-0.446, 5.272, 20.605], [-6.881, 10.363, 20.532], [-3.391, 6.695, 20.56], [1.732, 7.963, 20.596], [-8.524, 5.418, 20.526], [-5.129, 8.529, 21.541], [-3.837, 2.113, 21.588], [1.277, 3.411, 21.58], [-7.723, 7.888, 21.596], [-2.549, 9.162, 21.598], [-1.277, 2.769, 21.587]]}, "structure_relaxed_in_r2scan": {"lattice_angstrom": [[3.846, 7.693, 0.0], [-11.539, 3.846, 0.0], [4.347, 0.708, 36.803]], "species": ["Hf", "Hf", "Hf", "Hf", "Hf", "Hf", "Hf", "Hf", "Hf", "Hf", "Hf", "Hf", "Ni", "Ni", "Ni", "Ni", "Ni", "Ni", "Hf", "Hf", "Hf", "Hf", "Hf", "Si", "Si", "Si", "Hf", "Si", "Si", "Si", "Ni", "Ni", "Si", "Si", "Si", "Si", "Si", "Si", "Si", "Si", "Si", "Si", "Si", "Si", "Si", "Si", "Si", "Si", "Si", "Si", "Si", "Si", "Si", "Si", "Si", "Si", "Si", "Si", "Si", "Si", "Si", "Si", "Si", "Si", "Si", "Si", "Si", "Si", "Si", "Si", "Si", "Si", "Si", "Si", "Si", "Si", "Si", "Si", "Si", "Si", "Si", "Si", "Si", "Si", "Si", "Si", "Si", "Si", "Si", "Si", "Si", "Si", "Si", "Si", "Si", "Si", "Si", "Si", "Si", "Si", "Si", "Si", "Si", "Si", "Si", "Si", "Si", "Si", "Si", "Si", "Si", "Si", "Si", "Si", "Si", "Si", "Si", "Si", "Si", "Si", "Si", "Si", "Si", "Si", "Si", "Si", "Si", "Si", "Si", "Si", "Si", "Hf", "Si", "Si", "Si", "Si", "Si", "Si", "Ni", "Si", "Ni", "Si", "Si", "Si", "Si", "Si", "Ni", "Si", "Si", "Si", "Ni", "Ni", "Hf", "Hf", "Hf", "Hf", "Hf", "Hf", "Hf", "Hf", "Hf", "Hf", "Hf", "Hf", "Ni", "Ni", "Ni", "Ni", "Ni", "Ni", "Hf", "Hf", "Hf", "Hf", "Hf", "Hf", "Hf", "Hf", "Hf", "Hf", "Hf", "Hf", "Ni", "Ni", "Ni", "Ni", "Ni", "Ni", "Hf", "Hf", "Hf", "Hf", "Hf", "Hf", "Hf", "Hf", "Hf", "Hf", "Hf", "Hf", "Ni", "Ni", "Ni", "Ni", "Ni", "Ni"], "cartesian_positions_angstrom": [[2.913, 6.51, -14.231], [-10.306, 5.303, -14.224], [-0.049, 7.836, -14.191], [-7.366, 3.99, -14.155], [-2.249, 5.253, -14.066], [-5.142, 6.583, -14.037], [0.597, 4.687, -13.24], [-7.996, 7.112, -13.228], [-1.629, 1.992, -13.209], [-2.838, 8.452, -13.218], [-4.568, 3.411, -13.203], [-5.773, 9.788, -13.213], [-11.359, 3.954, -12.035], [1.364, 7.079, -12.032], [-8.775, 4.661, -12.018], [-3.675, 5.913, -11.873], [-6.275, 5.342, -11.816], [-1.176, 6.452, -11.832], [-0.344, 8.98, -11.159], [0.882, 2.459, -11.112], [-8.316, 9.33, -11.064], [-7.037, 2.798, -10.996], [-5.484, 7.799, -10.774], [-1.459, 1.014, -10.692], [-5.908, 10.654, -10.676], [0.493, 5.256, -10.624], [-1.96, 3.841, -10.614], [-7.974, 6.518, -10.613], [-4.606, 4.25, -10.61], [-2.814, 7.706, -10.614], [1.054, 7.163, -9.519], [-8.519, 4.585, -9.538], [-1.215, 6.346, -9.284], [-6.302, 5.369, -9.204], [-3.119, 1.744, -8.79], [-5.587, 1.888, -8.74], [-0.638, 2.262, -8.76], [-6.709, 9.499, -8.698], [2.412, 5.688, -8.504], [-9.896, 5.921, -8.497], [-1.905, 4.135, -7.788], [-5.766, 7.493, -7.76], [-9.584, 3.713, -7.551], [1.859, 7.793, -7.427], [-5.795, 3.837, -7.467], [-1.866, 7.665, -7.418], [1.938, 3.895, -7.169], [0.029, 0.037, -6.151], [-0.115, 3.892, -6.113], [-7.712, 3.811, -6.102], [-7.556, 7.653, -6.11], [-0.001, 7.686, -6.022], [-3.79, 3.883, -6.203], [-3.89, 7.657, -6.205], [0.0, 1.923, -4.76], [0.0, 5.77, -4.76], [-7.693, 5.77, -4.76], [-7.693, 9.616, -4.76], [-3.846, 1.923, -4.76], [-3.846, 5.77, -4.76], [-3.846, 9.616, -4.76], [-5.77, 9.616, -3.4], [-9.616, 5.77, -3.4], [-5.77, 1.923, -3.4], [-5.77, 5.77, -3.4], [1.923, 5.77, -3.4], [-1.923, 1.923, -3.4], [-1.923, 5.77, -3.4], [-9.616, 3.846, -2.04], [-9.616, 7.693, -2.04], [-5.77, 3.846, -2.04], [-5.77, 7.693, -2.04], [1.923, 7.693, -2.04], [-1.923, 3.846, -2.04], [-1.923, 7.693, -2.04], [-3.846, 7.693, -0.68], [-7.693, 3.846, -0.68], [0.0, 7.693, -0.68], [-3.846, 3.846, -0.68], [-7.693, 7.693, -0.68], [0.0, 0.0, -0.68], [0.0, 3.846, -0.68], [-3.846, 9.616, 0.68], [-7.693, 5.77, 0.68], [-3.846, 1.923, 0.68], [-3.846, 5.77, 0.68], [-7.693, 9.616, 0.68], [0.0, 1.923, 0.68], [0.0, 5.77, 0.68], [-1.923, 5.77, 2.04], [-5.77, 1.923, 2.04], [1.923, 5.77, 2.04], [-1.923, 1.923, 2.04], [-5.77, 5.77, 2.04], [-5.77, 9.616, 2.04], [-9.616, 5.77, 2.04], [-1.923, 7.693, 3.4], [-5.77, 3.846, 3.4], [1.923, 7.693, 3.4], [-1.923, 3.846, 3.4], [-5.77, 7.693, 3.4], [-9.616, 3.846, 3.4], [-9.616, 7.693, 3.4], [0.0, 3.846, 4.76], [0.0, 7.693, 4.76], [-7.693, 7.693, 4.76], [0.0, 0.0, 4.76], [-3.846, 3.846, 4.76], [-3.846, 7.693, 4.76], [-7.693, 3.846, 4.76], [-0.057, 5.751, 6.131], [-3.818, 1.918, 6.055], [-7.727, 9.625, 6.102], [0.046, 1.919, 6.118], [-3.812, 5.764, 6.157], [-3.902, 9.626, 6.131], [-7.641, 5.758, 6.148], [-1.901, 1.884, 7.393], [-5.746, 1.921, 7.352], [1.881, 5.708, 7.427], [-5.858, 9.656, 7.515], [-9.562, 5.807, 7.516], [-1.942, 5.689, 7.584], [-5.702, 5.802, 7.565], [-1.9, 7.739, 8.745], [1.893, 7.648, 8.775], [-1.954, 3.679, 8.877], [-5.601, 3.675, 8.913], [-9.687, 3.869, 8.976], [-9.509, 7.745, 8.964], [-5.984, 7.863, 9.033], [-7.581, 5.606, 9.463], [-3.857, 8.343, 9.863], [0.023, 3.218, 10.02], [-0.014, 8.088, 10.113], [-7.542, 2.99, 10.278], [-0.02, 0.809, 10.274], [-3.716, 2.822, 10.271], [-7.778, 8.057, 10.467], [2.479, 6.088, 10.625], [-9.35, 4.055, 11.354], [-6.706, 9.666, 11.763], [-8.82, 6.439, 11.763], [-0.236, 4.621, 11.876], [-2.304, 1.187, 11.957], [-5.404, 2.877, 11.995], [0.65, 6.738, 11.938], [-3.511, 7.602, 12.003], [-7.057, 4.769, 12.066], [-4.345, 5.404, 12.247], [-2.005, 5.952, 12.229], [3.291, 7.462, 12.225], [0.221, 2.206, 12.963], [-6.243, 7.278, 12.978], [-4.052, 9.941, 13.092], [-2.785, 3.474, 13.139], [2.365, 4.888, 13.17], [-1.063, 8.327, 13.293], [-8.545, 5.454, 14.316], [-6.831, 10.408, 14.371], [-5.608, 4.093, 14.352], [-0.433, 5.271, 14.429], [1.779, 7.988, 14.463], [-3.431, 6.743, 14.541], [-5.145, 8.581, 15.258], [-7.677, 7.912, 15.22], [1.293, 3.418, 15.251], [-1.278, 2.787, 15.281], [-3.852, 2.15, 15.306], [-2.573, 9.223, 15.328], [0.449, 1.052, 16.377], [-5.992, 6.197, 16.396], [-0.852, 7.411, 16.434], [2.136, 5.787, 16.396], [-8.149, 3.291, 16.345], [-3.006, 4.517, 16.431], [-2.354, 1.423, 17.463], [-8.776, 6.566, 17.417], [-3.667, 7.831, 17.478], [-0.188, 4.131, 17.453], [-6.601, 9.26, 17.433], [-5.344, 2.834, 17.406], [-1.924, 5.982, 18.446], [3.199, 7.26, 18.406], [-7.06, 4.701, 18.38], [-4.492, 5.335, 18.464], [0.637, 6.625, 18.492], [-9.624, 4.063, 18.434], [-2.754, 3.546, 19.543], [2.35, 4.8, 19.534], [-4.058, 9.951, 19.511], [-1.08, 8.445, 19.56], [0.197, 2.008, 19.526], [-6.221, 7.163, 19.512], [-5.579, 3.983, 20.492], [-0.45, 5.3, 20.591], [-6.88, 10.379, 20.51], [-3.391, 6.7, 20.536], [1.732, 7.952, 20.567], [-8.531, 5.414, 20.494], [-5.126, 8.544, 21.523], [-3.829, 2.138, 21.529], [1.263, 3.408, 21.543], [-7.714, 7.9, 21.598], [-2.553, 9.182, 21.589], [-1.274, 2.783, 21.575]]}}], "notes_on_the_results": {"notes": ["the chemical potentials given are in the middle of the range that the two crystals allow; the search could add or remove atoms at those, as if from a reservoir, and the interface energy includes what that gained; had the two crystals been their only source, with pure elements left over, the same cells would give about −0.1 J/m², or less if those elements reacted in turn", "in all of its cells the two crystals have mixed, so the interface isn't abrupt: the barrier there is that of the mixed layer found, and not of the contact's own crystal and face, and the interface energy includes the heat of that reaction, as far as this thin cell and short search let it go"]}, "run_times": ["structure search with the learned potential PET-MAD, 5 runs (139 to 206 atoms): 546 to 963 s each on 16 vCPUs (AMD EPYC).", "r²SCAN relaxation in our DFT code, 3 runs (143 to 206 atoms): 241 to 536 s each on 16 vCPUs (AMD EPYC).", "r²SCAN single point in our DFT code (143 atoms): 637 s on 16 vCPUs (AMD EPYC).", "r²SCAN single point in our DFT code, 2 runs (146 to 206 atoms): 387 to 460 s each on 16 vCPUs (AMD EPYC, Intel Xeon)."]}